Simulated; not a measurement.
{"formula": "FrAgPuSe3", "space_group": "Cmcm", "property": "band gap", "method": {"name": "HSE06, without phonons or spin–orbit coupling", "program": "dft", "known_error": "We have no test on such magnets, and in our tests on four magnetic dioxides of actinides HSE06 missed the measured gap by 0.3 eV on average."}, "notes": ["Whether the gap is direct is judged in the zone of the magnetic cell, which is twice as large as the crystal's primitive cell and folds its bands.", "Spin–orbit coupling, which is left out, splits a partly filled f shell, and may change this gap markedly.", "The remaining notes are on the crystal's structure and ground state.", "Nearly all the compounds of Fr from which the hull is built are copies of like elements' compounds, so a missing competing phase is likelier than usual.", "A partly filled 5f shell has several states in r²SCAN, and a calculation can end in one that is up to 0.1 eV per atom above the lowest, with another gap and another ranking of the magnetic orders.", "r²SCAN puts the filled 5f levels of plutonium too high and the empty ones too low, so the real gap may be much wider than r²SCAN's.", "r²SCAN+rVV10 can choose the wrong magnetic order, or give one to a crystal that really has none."], "caution": "The crystal's structure or ground state is in some doubt; see the notes after the results.", "values": {"band_gap_eV": 0.96, "gap_type": "indirect", "least_direct_gap_eV": 1.19, "band_gap_with_spin_orbit_eV": null}, "structure": {"cell": {"a": 4.266, "b": 15.86, "c": 10.865}, "sites": [["Fr", "4c", 0, 0.2548, 0.25], ["Ag", "4c", 0, 0.5422, 0.25], ["Pu", "4a", 0, 0, 0], ["Se", "4c", 0, 0.943, 0.25], ["Se", "8f", 0, 0.3831, 0.5383]], "relaxed_in": "r²SCAN+rVV10", "starting_structure": "a guess, made by putting other elements into another crystal's structure, with its cell estimated from like compounds, by learned potentials and a fit to DFT's volumes"}, "ground_state": {"method": "r²SCAN+rVV10", "program": "dft", "energy_above_hull_meV_per_atom": 0, "band_gap_eV": 0.25, "band_gap_with_spin_orbit_eV": 0.21, "magnetic_order": "antiferromagnetic", "kind_of_order_is_decided_in_this_method": false}, "notes_on_the_results": {"notes": ["HSE06 with spin–orbit coupling isn't set up here for magnets. The change that the coupling makes in r²SCAN+rVV10 would leave a gap of 0.92 eV, but what it does to this partly filled shell there needn't hold in HSE06.", "The remaining notes are on the crystal's structure and ground state.", "The ground state's moments on plutonium are the spins alone, without the orbital moments that spin–orbit coupling brings. The real moments on plutonium, and their order, may be quite different, or they may vanish.", "The magnetic order is undecided, since the lowest states are too close to rank with confidence.", "The ground state's band edges weren't searched for again with spin–orbit coupling, so its gap with that may be too wide."]}, "run_times": {"this_property": ["HSE06 single point with band energies, 2 runs (24 atoms, 6 k-points, bands at 3 k-points, spin-polarised): 17 to 20 min each on 32 vCPUs (Intel Xeon).", "PBEsol+U single point, 2 runs (24 atoms, 6 k-points, spin-polarised): 97 s to 5.0 min each on 4 vCPUs (Intel Xeon).", "PBEsol+U search for the lowest filling of the orbitals (24 atoms, 6 k-points, spin-polarised, light settings): 70 s on 16 vCPUs (AMD EPYC).", "Together these used 20 vCPU-hours."]}}